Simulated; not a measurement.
{"formula": "KReF5", "space_group": "C2/c", "property": "refractive index and optical absorption", "method": {"name": "r²SCAN by independent particles, moved to HSE06's gap, without excitons, local fields, phonons or spin–orbit coupling", "program": "dft", "known_error": "We have no test on magnets, and in our tests on 54 other crystals with direct gaps over 1.2 eV, it missed the refractive index measured below the gap by 3% on average."}, "notes": ["In a magnet one shift for all transitions is crude, and those within an ion's own shell, which colour many such crystals, are missing. If p, d or f levels of Re form a band edge, spin–orbit coupling mixes them, which can brighten a weak or forbidden transition, though not one that parity forbids, and can shrink the spread between polarisations.", "Spin–orbit coupling, which is left out, may change the gap and this spectrum.", "The onsets share the error of HSE06's gap. In our one test on a magnet of a 4d or 5d metal HSE06's gap was about 2 eV wider than the measured one, and in 44 magnetic insulators of 3d metals it missed by 0.7 eV on average.", "Coordinates of k are in the reciprocal axes of the conventional cell.", "The remaining notes are on the crystal's structure and ground state.", "With spin–orbit coupling a gap in r²SCAN is usually too narrow, so it needn't be nearer the real one than the gap without.", "The magnetic orders were compared without spin–orbit coupling, which is strong on Re, and can change which is lowest.", "r²SCAN can choose the wrong magnetic order, or give one to a crystal that really has none."], "caution": "Some of these results are doubtful; see the notes after them.", "values": {"refractive_index_at_long_wavelengths": 1.47, "electronic_permittivity": 2.15, "refractive_index_at_589_nm": 1.48, "refractive_index_at_589_nm_by_polarisation": {"along b": 1.47, "perpendicular to the bc plane": 1.48, "along c": 1.51}, "birefringence_at_long_wavelengths": 0.018, "birefringence_at_589_nm": 0.036, "abbe_number": 34, "onset_of_direct_absorption_at_1_per_μm_eV": 4.03, "onset_above_band_gap_eV": 0.76, "onset_of_direct_absorption_at_10_per_μm_eV": 4.18, "direct_absorption_at_589_nm_per_μm": 0, "efficiency_of_an_ideal_solar_cell_0.5_μm_thick_by_direct_absorption_percent": 0.1}, "structure": {"cell": {"a": 9.791, "b": 7.388, "c": 7.9, "beta": 113.18}, "sites": [["K", "4e", 0, 0.4733, 0.25], ["Re", "4a", 0, 0, 0], ["F", "4e", 0, 0.0493, 0.25], ["F", "8f", 0.0137, 0.2609, 0.9777], ["F", "8f", 0.2138, 0.0199, 0.6074]], "relaxed_in": "r²SCAN", "starting_structure": "a calculated one from the Alexandria database"}, "ground_state": {"method": "r²SCAN", "program": "dft", "energy_above_hull_meV_per_atom": 45, "magnetic_order": "antiferromagnetic"}, "notes_on_the_results": {"notes": ["Every transition is moved up by 1.47 eV, which makes the least direct gap 3.28 eV, as in HSE06. That is also its band gap.", "The transition across r²SCAN's least direct gap, at the zone-boundary point k = (1, 0, 0), is forbidden or nearly so: its Kane energy 2|p|²/m is under 0.01 eV. No transition at that point up to 3.0 eV higher has a mean Kane energy of 1 eV.", "Direct absorption that is under 1 per μm, but can still matter in a thick piece, begins at the least direct gap of 3.28 eV.", "Some polarisation reaches 1 per μm at 3.68 eV, but from 5.70 to 6.65 eV none does, and only at 7.62 eV do they all. The first polarisation lies at 7° from c and the last at 43° from a, 63° apart. In between, the strongest absorption falls back to 0.00 per μm, at 3.86 eV.", "Up to 10 eV, the mean ε₂, smoothed by 0.1 eV, has peaks of 1.5 at 4.3 eV, 2.1 at 7.9 eV and 2.4 at 8.3 eV.", "A weaker band lies below the main absorption, and the onset at 1 per μm may be either's.", "The remaining notes are on the crystal's structure and ground state.", "Without a U, the gap in r²SCAN of a compound with moments on an open d shell can be several times too narrow."]}, "run_times": {"this_property": ["HSE06 single point with band energies (14 atoms, 45 k-points, bands at 8 k-points, spin-polarised): 40 s on 16 vCPUs (Intel Xeon).", "r²SCAN single point with independent-particle optics (14 atoms, 144 k-points, 121 bands, k·p interpolation between the k-points, spin-polarised): 1.9 min on 16 vCPUs (Intel Xeon).", "r²SCAN single point with independent-particle optics (14 atoms, 144 k-points, 1 k-point for the optics, 33 empty bands, spin-polarised): 73 s on 16 vCPUs (Intel Xeon).", "Together these used 61 vCPU-minutes."]}}